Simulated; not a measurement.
{"film": "amorphous InGaZnO₄ of low density (5.24 g/cm³)", "defect": "a doubly ionised oxygen vacancy", "series": "Oxygen vacancies in whole cells of amorphous In–Ga–Zn oxides, from film to film", "method": "Plane-wave PAW DFT in our DFT code, at the one k-point (¼, ¼, ¼) and at the film's own fixed lattice. r²SCAN found the structures, with the middle of a smooth cutoff at 330 eV in the searches and then at 540 eV. HSE06, DD-PBE0 and HISS are single points at those structures, at 510 eV. DD-PBE0 has 1/ε∞ = 0.307 of exact exchange, by the film's calculated ε∞, and HISS is a double range-separated hybrid. An even number of electrons was relaxed without spin, and then tested for a lower magnetic state in r²SCAN, but not in the hybrids. \"HSE06, relaxed\" has each structure converged again in HSE06. The search alone was at the k-point (½, ½, ½). A site is named by the metals about its O in the perfect film. A vacancy's site is the O's place that is left over when all O are matched to those by the least movement. The vacancy was relaxed at every O, and again with each near O halfway into it. Further starts came from a learned potential, which relaxed nine hard shakes at every O, and annealed the 16 lowest sites for 16 ps at up to 900 K. The neutral vacancy was relaxed at every O and about the lowest ionised forms, with metals drawn together, but had no anneal of its own, which may raise the level. A neutral form counts only if it keeps its electrons, though one that gives them to the conduction band may lie lower. A minimum or a hop wasn't kept if its atoms that move over 0.5 Å (16 or more, for a neutral form) form a chain across the cell, and so join their own images. A glass can relax for good when it's disturbed. So at low or limiting minima the defect was undone and the film relaxed, and any gain of over 0.05 eV was added back there, and at each minimum that is nearer to that film than to the first. That test can miss a gain, so a low site may still owe some of its depth to one. It can also find a gain that a form hadn't taken, which puts that form too high. A vacancy's O was put back in its own place and in other holes, 24 of them for the lowest sites. A minimum's chain across the cell was counted from the first film. But once the search had ended, up to two refused minima of charge +2 were tested further, if they lay over 0.05 eV under the lowest and had no chain as counted from a film that had relaxed for good. Each was kept if it stayed that low after more tests for a gain, and also after allowing for its change against plain vacancies in a cell four times as large. A gain that those tests found was also added back at any kept minimum that is nearer to its film than to every earlier one. The table's energies are r²SCAN single points at 540 eV on the search's structures. An O's lowest minimum may also be one that the search for hops came upon, and the low sites were searched hardest. The cell's lowest were relaxed again at 540 eV. A linear fit of ours, of the hybrids' energies to interatomic distances, then picked any further minima of charge +2 that a hybrid might put under the lowest, and up to three of those were converged too. One was passed over if it lay in another relaxed film, or if its own or a neighbour's undoing showed a gain in r²SCAN, or by that fit one of over half its depth in a hybrid. No value is the fit's. A formation energy has the Fermi level at the same method's conduction edge, with the atoms at rest, counts O from ½O₂ and H from ½H₂, and has Kumagai and Oba's correction for a charge's images, as the mean over the cell's converged structures at that charge. The level is the Fermi level at which the lowest forms that were found at the two charges tie, wherever they lie in the cell. It's counted from that edge, so one in the gap is negative. Lengths, charges and harmonic wavenumbers are r²SCAN's. In, Ga and Zn count as bonded to O within 2.65, 2.35 and 2.5 Å, and to H within 2.45, 2.2 and 2.25. A bond to O is broken or made if it passes that by 0.15 Å on both sides.", "film's_making": "The film is modelled by 8 cubic, periodic and stoichiometric cells of 168 atoms, with no surface and no hydrogen of their own. A learned potential cooled each from a melt, at 10 K/ps from 1,900 to 700 K, in a swollen box that it then released, which left it less dense, with wider voids. r²SCAN relaxed the cells to zero pressure, though a cube keeps a shear stress of about 1 GPa, and aged them: it put a vacancy (neutral, and +2) or a proton at each O, or a hydride beside each metal atom, relaxed, undid that and relaxed again, and kept any form that was over 0.04 eV lower with no O–O or metal–metal bond. A wider search can still find lower ones. A sputtered or ALD film isn't made so, and its structure may differ.", "known_errors": "In six cells of different compositions, r²SCAN's search for the ionised vacancy went on with more starts at every O, about 65% more hops and a longer anneal at 1,000 K, which lowered the lowest site in two, by 0.05 and 0.15 eV (2 and 10% of the long-range barrier). None of those cells was of lowered density. A minimum that is nearer to several relaxed films than to the first takes the greatest of their gains, which may be too much. At the search's own sites every method takes r²SCAN's gain, which the lowest has in about a third of the cells. Some of a site's depth in a hybrid may be a gain of the film's that r²SCAN lacks. The remaining tests were of defects at single sites in such films. Forms in five compositions were relaxed again in cells eight times as large, in r²SCAN at the lower cutoff and with no new search. Some bare vacancies then gave their electrons to the band, and fell by 0.4 to 1.5 eV (30% of r²SCAN's gap or more), so the small cell can hold forms that a film wouldn't. They were all three neutral ones whose filled level lay within 0.3 eV of the conduction edge, three of 13 from there to 0.7, and seven of nine at +1 within 0.6, but none of 13 deeper forms. With electrons kept at the defect, 39 levels moved by 0.05 eV (root mean square; 4% of that gap), and 81 formation energies by 0.06, but 20 others, in which more than five atoms move over 0.5 Å, by 0.18 (15%). At the same structures, 16 r²SCAN levels differed in VASP by 0.04 eV, and 40 formation energies by 0.07 (root mean squares; 3 and 5% of the gap). From each method's conduction edge, 29 levels lay on average 0.57 eV higher in r²SCAN than in the RPA with G₀W₀'s edge, and 0.40 higher in HSE06 (19 and 14% of G₀W₀'s gap). DD-PBE0's and HISS's differed from the RPA's by 2 and 5% of it (root mean squares), though their gaps are 17% wider.", "lab_check": "We found no measured thermodynamic level or formation energy of this defect in an amorphous film, so those and their trends with composition are unchecked. In crystalline ZnO, each method makes the vacancy deep, with no stable +1 charge, as is observed. Its filled level's depth there was 32% (1.0 eV) less than its absorption peak's energy in HSE06, which misses our bar of 0.8 eV, and 9 to 11% less in DD-PBE0 and HISS. With no bar set, 53 neutral vacancies' filled levels in amorphous InGaZnO₄ were compared with the mean optical depths of states in two sorts of transistor, which were put down to vacancies only by comparison with DFT. On average HSE06's were 17 and 31% too shallow, DD-PBE0's 36 and 13% too deep, and HISS's within 15%. HSE06's gap of amorphous InGaZnO₄ is 21% under measured ones, and DD-PBE0's and HISS's are 8 to 9% over.", "cell": {"name": "cell 3", "atoms": "In24 Ga24 Zn24 O96", "side_Å": 13.47, "film's_density_g/cm³": 5.24, "defects_per_cm³": "4e+20"}, "table_in_r²SCAN": {"columns": "the O that was taken out and its metals; after a plain relaxation, the O whose place is vacant, the furthest move of an atom in Å and the energy; and the energy of the lowest minimum that was found with the first O's place vacant. Energies are in eV, over the table's lowest.", "rows": ["72 Ga2Zn 72 2.3 3.00 3.00", "74 In2Zn 74 1.4 0.95 0.75", "75 In2Ga 142 1.8 1.30 none", "77 InZn3 155 2.6 1.11 2.49", "78 InGaZn 78 1.2 1.54 1.10", "79 In3Zn 79 1.0 1.01 0.93", "80 In3 108 1.9 0.72 none", "81 InZn3 81 0.8 1.93 1.49", "82 InGa2 82 1.3 2.07 2.04", "83 In2Zn2 83 0.9 1.35 1.24", "84 In2Zn 101 2.3 0.67 1.41", "85 GaZn2 85 1.2 1.15 0.35", "86 In2Zn2 86 1.4 1.43 1.43", "87 InZn3 87 0.8 2.00 2.00", "88 Ga2Zn 88 0.9 1.40 1.37", "89 Ga3 89 1.2 3.13 3.13", "90 InGaZn 90 1.4 1.79 0.98", "91 In2Zn 97 2.3 0.18 none", "92 InGaZn 92 1.4 2.16 2.16", "93 InZn2 93 1.5 0.76 0.72", "94 In2GaZn 94 0.8 2.63 1.56", "95 InGa2Zn 95 0.7 1.72 1.72", "96 In2GaZn 165 2.5 1.94 none", "97 In2Zn 97 1.1 0.18 0.00", "98 In2Zn 98 1.2 1.48 1.41", "99 InGa2Zn 99 0.8 1.71 0.21", "100 InGa2Zn 110 1.9 2.41 none", "101 In3Zn 101 1.0 0.58 0.54", "102 In2Ga 131 1.7 1.47 none", "103 InGaZn 103 0.7 4.34 4.34", "104 Ga3 104 1.5 2.92 2.69", "105 InZn2 105 1.0 2.84 2.84", "106 Ga2 106 1.3 2.43 2.43", "107 Ga2Zn 107 1.6 2.36 2.24", "108 In3Zn 108 0.9 1.40 0.72", "109 In3 109 1.1 1.86 1.74", "110 Ga2Zn 110 1.4 2.05 0.98", "111 In2Zn2 111 1.4 1.14 1.06", "112 Ga2Zn 112 1.0 1.32 1.32", "113 InGa2 113 0.8 2.62 2.36", "114 InZn3 87 3.1 2.35 4.25", "115 InGa2 115 0.5 3.13 3.13", "116 In2Ga 116 0.8 2.58 2.58", "117 Ga2Zn2 117 0.8 2.85 2.73", "118 GaZn3 118 1.8 2.87 2.87", "119 Ga2Zn 119 1.1 3.13 2.01", "120 In2Ga 120 0.9 2.69 1.31", "121 Ga2Zn 121 1.1 2.29 2.06", "122 In4 122 0.9 1.66 1.40", "123 InGaZn 123 1.3 2.23 0.72", "124 InGa2 124 1.3 0.51 0.51", "125 In2Ga 125 1.2 0.73 0.63", "126 In3Zn 101 2.3 0.58 none", "127 InGa2 127 0.8 2.61 2.61", "128 GaZn2 128 1.2 2.05 2.05", "129 In2Zn 129 1.1 1.65 1.61", "130 InGa2 130 1.5 2.37 2.25", "131 InGa2Zn 131 1.3 1.40 0.94", "132 InZn2 132 0.7 1.46 0.84", "133 InGa2 133 1.3 2.00 1.79", "134 In2Ga 134 1.1 2.86 2.21", "135 InGaZn 135 1.2 2.51 1.91", "136 In2GaZn 136 1.4 1.36 0.28", "137 InGaZn 137 0.7 2.65 1.84", "138 In2Zn 138 1.4 1.07 0.58", "139 In2GaZn 139 0.5 1.82 1.82", "140 Ga2Zn 140 0.8 2.30 1.92", "141 Ga2Zn 141 1.4 1.55 1.55", "142 InZn2 142 1.3 1.38 1.30", "143 InGa2 143 1.1 3.16 3.16", "144 In2Zn2 144 1.2 2.72 2.72", "145 InGa2 145 1.5 2.75 2.75", "146 In3 146 0.9 1.79 1.52", "147 In3 99 1.7 1.61 0.55", "148 In2Ga2 99 2.2 1.48 none", "149 InGaZn 149 1.3 1.00 0.28", "150 InGa2 150 1.2 2.34 2.34", "151 InGa2 151 0.5 2.48 2.48", "152 InGaZn2 152 1.1 1.70 1.70", "153 GaZn2 153 1.5 1.23 0.47", "154 In2Zn2 154 1.0 1.24 0.83", "155 InZn2 155 1.1 1.11 0.75", "156 Ga2Zn 156 1.9 1.57 1.15", "157 In2Zn2 157 0.9 2.18 1.55", "158 Ga2Zn 158 1.4 2.10 2.10", "159 InGaZn2 125 1.9 0.73 none", "160 GaZn2 160 1.0 2.56 2.56", "161 In2Ga 161 1.2 2.97 2.97", "162 Ga2Zn 162 1.0 2.72 2.65", "163 In3Zn 163 1.0 2.79 2.79", "164 InGaZn 164 0.7 0.19 0.13", "165 InGa2Zn 165 1.2 1.81 1.76", "166 In2Ga 166 1.1 1.72 1.72", "167 In3Zn 167 0.7 1.54 1.54"], "after_a_plain_relaxation": {"mean_eV": 1.87, "standard_deviation_eV": 0.8, "mean_by_metals_eV": {"In2Zn": "0.88 at 7 sites", "In3Zn": "1.32 at 6 sites", "In3": "1.50 at 4 sites", "InZn2": "1.51 at 5 sites", "In2Zn2": "1.68 at 6 sites", "GaZn2": "1.75 at 4 sites", "InGa2Zn": "1.81 at 5 sites", "InZn3": "1.85 at 4 sites", "In2GaZn": "1.98 at 5 sites", "In2Ga": "2.04 at 8 sites", "InGaZn": "2.05 at 9 sites", "Ga2Zn": "2.15 at 12 sites", "InGa2": "2.37 at 11 sites"}}}, "O_whose_plain_relaxation_failed_or_spanned_the_cell": {"InGa2": 1}, "cell's_gap_eV": {"r²SCAN": 1.25, "HSE06": 2.36, "DD-PBE0": 3.6, "HISS": 3.22, "HSE06, relaxed": 2.39}, "lowest_at_charge_+2": [{"site": "O 97 (In2Zn)", "its_metals_in_the_perfect_film_(and_how_many_O_each_has)": "Zn at 1.97 Å (4 O), In at 2.07 Å (6 O), In at 2.14 Å (5 O)", "film's_change": {"furthest_move": "In by 1.99 Å", "move_over_0.5_Å": "7 In, 15 O, 6 Zn and 1 Ga", "bonds_broken": "10 In–O, 1 Ga–O and 7 Zn–O", "bonds_made": "10 In–O and 8 Zn–O"}, "formation_energy_eV": {"r²SCAN": 2.02}, "notes": ["Here or in a minimum beside it the film itself has relaxed for good, for which 1.30 eV, from the search, was added to every method's energy."]}, {"site": "O 164 (InGaZn)", "its_metals_in_the_perfect_film_(and_how_many_O_each_has)": "Ga at 1.88 Å (5 O), Zn at 1.90 Å (4 O), In at 2.06 Å (6 O)", "film's_change": {"furthest_move": "Zn by 2.11 Å", "move_over_0.5_Å": "1 Zn, 2 In, 1 Ga and 5 O", "bonds_broken": "3 In–O and 2 Zn–O", "bonds_made": "1 In–O and 3 Zn–O"}, "formation_energy_eV": {"HSE06": 2.17, "DD-PBE0": 3.28, "HISS": 3.12, "HSE06, relaxed": 2.23}, "notes": ["Converging it again in HSE06 moved an atom by 0.4 Å, to the same structure as another site, so the two count once in relaxed HSE06.", "Here or in a minimum beside it the film itself has relaxed for good, for which 0.06 eV, from the search, was added to every method's energy."]}, {"site": "O 164 (InGaZn)", "its_metals_in_the_perfect_film_(and_how_many_O_each_has)": "Ga at 1.88 Å (5 O), Zn at 1.90 Å (4 O), In at 2.06 Å (6 O)", "film's_change": {"furthest_move": "Zn by 2.13 Å", "move_over_0.5_Å": "1 Zn, 2 In, 1 Ga and 4 O", "bonds_broken": "5 In–O and 2 Zn–O", "bonds_made": "2 In–O and 3 Zn–O"}, "atoms_within_3.5_Å_xyz": "In 1.65 0.78 -1.00; O 0.54 2.16 0.10; O 0.93 -1.51 1.65; Ga -0.51 -0.73 2.33; O -0.27 -2.53 -0.88; O -2.11 -1.01 1.44; O 0.37 0.38 -2.78; Ga -0.69 2.34 1.44; O -0.37 1.07 2.68; In -2.18 -1.97 -0.36; O 2.82 0.57 0.84; O -2.22 2.40 0.31; Ga 2.75 -1.10 1.56; Zn -1.59 0.36 -3.09; O -2.73 -0.79 -2.04", "formation_energy_eV": {"r²SCAN": 2.16, "HSE06": 2.1, "DD-PBE0": 3.2, "HISS": 3.0, "HSE06, relaxed": 2.23}, "notes": ["Here or in a minimum beside it the film itself has relaxed for good, for which 0.06 eV, from the search, was added to every method's energy."]}], "lowest_at_charge_0,_from_216_starts": [{"site": "O 101 (In3Zn)", "trapped_electrons": {"of_the_highest_filled_level": "In with 3 O has 18% (and gains 0.60 e), In with 4 O has 15% (and gains 0.50 e)", "closest_of_those_metals": "In–In at 2.77 Å, against 3.11 in the perfect film"}, "film's_change": {"furthest_move": "O by 1.96 Å", "move_over_0.5_Å": "8 O, 3 Zn and 3 In", "bonds_broken": "5 In–O and 1 Zn–O", "bonds_made": "3 In–O and 3 Zn–O"}, "atoms_within_3.5_Å_xyz": "In 0.22 -1.24 -1.72; O 1.85 -1.46 -0.19; In 1.65 -0.94 1.87; O -1.67 1.76 -1.18; O 0.55 2.70 0.33; O -0.24 -1.58 2.29; Zn -1.39 -2.36 0.98; In -2.78 0.85 0.35; O -0.64 -2.86 -0.68; Ga 0.01 2.21 2.06; O 1.40 1.08 2.51; O 1.91 0.07 -2.41; O -2.80 -1.13 0.72; O -1.76 1.65 1.96; O -1.28 -0.54 -3.00; In 3.29 0.11 -0.71; Zn -0.40 3.15 -1.34", "formation_energy_eV": {"r²SCAN": 2.56, "HSE06": 2.16, "DD-PBE0": 2.26, "HISS": 2.53, "HSE06, relaxed": 2.18}}, {"site": "O 164 (InGaZn)", "trapped_electrons": {"of_the_highest_filled_level": "In with 4 O has 21% (and gains 0.73 e), Zn with 3 O has 16% (and gains 0.36 e)", "closest_of_those_metals": "In–Zn at 2.60 Å, against 2.99 in the perfect film"}, "film's_change": {"furthest_move": "O by 1.17 Å", "move_over_0.5_Å": "2 O and 1 Zn", "bonds_broken": "1 In–O", "bonds_made": "1 In–O and 1 Zn–O"}, "atoms_within_3.5_Å_xyz": "In 1.51 0.74 -0.72; Zn -0.38 -0.58 -1.94; O 0.76 -1.45 1.59; Ga -0.77 -0.69 2.13; O 0.80 2.40 0.52; O -0.52 -2.51 -0.95; O -2.36 -1.04 1.26; O -0.51 1.05 2.68; Ga -0.64 2.49 1.60; O 2.87 0.57 0.98; O -2.26 -0.62 -2.01; Ga 2.58 -1.08 1.67; O -2.13 2.53 0.41", "formation_energy_eV": {"r²SCAN": 2.56, "HSE06": 2.41, "DD-PBE0": 2.59, "HISS": 2.99, "HSE06, relaxed": 2.3}, "notes": ["Converging it again in HSE06 moved an atom by 0.7 Å, to another structure, whose energy is the one given."]}], "level_(+2/0)_from_the_conduction_edge_eV": {"r²SCAN": 0.27, "HSE06": 0.09, "DD-PBE0": -0.42, "HISS": -0.18}, "methods_agree_on_its_sign": false, "notes": ["The defect was undone at 31 minima of charge +2, and gains of up to 1.30 eV were added back at 35 of all 527.", "In the search's r²SCAN a refused minimum lay 0.12 eV (8% of the long-range barrier) under the lowest site, in a film that had relaxed for good, with the gain that was then known added back. It wasn't kept, as its own or a neighbouring minimum's test found a still lower film, though it may not have taken all that gain.", "After those tests another refused minimum of that sort lay 0.06 eV (4% of the long-range barrier) under the lowest that is kept, in the search's r²SCAN. It didn't have the full tests, which most such minima fail."], "run_times": ["rough r²SCAN relaxations of a search, in our DFT code, 112 runs (167 atoms): 75 to 5,430 s each on 4 vCPUs (AMD EPYC, Intel Xeon).", "relaxations with a learned potential, and not DFT, 2 runs (167 atoms): 99 to 119 s each on one shared H100.", "anneals by molecular dynamics, and relaxations with a learned potential, and not DFT, 2 runs (167 atoms): 145 to 278 s each on one shared H100.", "r²SCAN single points at the search's sites, with the search for lower states, in our DFT code, 6 runs (167 atoms): 96 to 120 s each on one H100.", "r²SCAN relaxation and single point, in our DFT code, 9 runs (167 to 168 atoms): 233 to 1,610 s each on 8 vCPUs (AMD EPYC, Intel Xeon).", "single points in HSE06, DD-PBE0, HISS, with the search for lower states, in our DFT code, 16 runs (167 atoms): 42 to 74 s each on one H100.", "HSE06 relaxation and single point, in our DFT code, 8 runs (167 atoms): 24 to 33 s each on one H100.", "single points in HSE06, DD-PBE0, HISS, with the search for lower states, in our DFT code (168 atoms): 42 s on one H200.", "HSE06 relaxation and single point, in our DFT code (168 atoms): 24 s on one H200.", "rough r²SCAN relaxations of a search, in our DFT code (168 atoms): 80 s on 8 vCPUs (AMD EPYC).", "single points in r²SCAN, HSE06, DD-PBE0, HISS, with the search for lower states, in our DFT code (168 atoms): 137 s on one H200.", "single points in HSE06, with the search for lower states, in our DFT code (168 atoms): 43 s on one H200.", "the whole cell's rough r²SCAN force constants, by finite differences, in our DFT code, 14 runs (167 atoms): 131 to 166 s each on one H100.", "r²SCAN saddle search and single point, in our DFT code, 8 runs (167 atoms): 216 to 804 s each on 8 vCPUs (AMD EPYC, Intel Xeon).", "HSE06 saddle search and single point, in our DFT code, 8 runs (167 atoms): 34 to 63 s each on one H100.", "the molecule O₂ in each method, in our DFT code (2 atoms): 46 s on one H200."]}